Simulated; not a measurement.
{"formula": "AgInHfS3", "space_group": "Cmcm", "property": "band gap under pressure", "method": {"name": "r²SCAN, from cells of slightly less and more volume with the shape and atoms relaxed, at 0 K", "program": "dft", "known_error": "In our tests of r²SCAN on nine mostly stiff crystals without moments, the gap's dE/d ln V was on average 1.0 eV from the measured one and its dE/dP 7 meV per GPa, though a soft crystal's error per GPa can be many times that."}, "notes": ["The slopes leave out spin–orbit coupling, which can change them.", "The remaining notes are on the crystal's structure and ground state.", "r²SCAN puts Cu's and Ag's filled d levels too high, so such a compound's gap is typically 0.6 to 1.1 eV too narrow, and can close."], "caution": "Some of these results are doubtful; see the notes after them.", "values": {"gap_slope_with_pressure_meV_per_GPa": -31.9, "gap_slope_with_log_volume_eV": 1.5, "least_direct_gap_slope_with_log_volume_eV": 0.61, "hydrostatic_bulk_modulus_GPa": 46.9}, "structure": {"cell": {"a": 3.645, "b": 15.316, "c": 10.019}, "sites": [["Ag", "4c", 0, 0.3082, 0.25], ["In", "4c", 0, 0.6674, 0.25], ["Hf", "4a", 0, 0, 0], ["S", "4c", 0, 0.0406, 0.25], ["S", "8f", 0, 0.3871, 0.032]], "relaxed_in": "r²SCAN", "starting_structure": "a calculated one from the Open Quantum Materials Database"}, "ground_state": {"method": "r²SCAN", "program": "dft", "energy_above_hull_meV_per_atom": 71, "band_gap_eV": 1.01, "band_gap_with_spin_orbit_eV": 1.0, "magnetic_order": "none"}, "notes_on_the_results": {"notes": ["With 2% less and more volume (steps of 0.02 in ln V), and the shape and atoms relaxed, the pressure changes by +0.96 and −0.92 GPa, which is a bulk modulus of 46.9 GPa. Each 1% of volume changes a by 0.27%, b by 0.71% and c by 0.03%.", "The r²SCAN gap changes by −30 meV when squeezed and by +29 meV when stretched, so dE/d ln V is 1.50 eV and dE/dP is −31.9 meV per GPa.", "The least direct gap changes by −10 meV when squeezed and by +15 meV when stretched, so its dE/d ln V is 0.61 eV and its dE/dP is −13.1 meV per GPa.", "A slope of under 1 eV in the volume is within the method's error, so even its sign is unsure."]}, "run_times": {"this_property": ["r²SCAN relaxation in a fixed cell, 6 runs (12 atoms, 144 k-points): from 12 s (3 steps) to 21 s (5 steps) on 16 vCPUs (AMD EPYC), summing to 1.7 min.", "r²SCAN single point with band energies, 3 runs (12 atoms): from 21 s (80 k-points, bands at 28 k-points) to 27 s (40 k-points, bands at 56 k-points) on 4 vCPUs (AMD EPYC), summing to 75 s.", "Together these used 32 vCPU-minutes."]}}